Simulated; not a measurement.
{"formula": "CsYGeSe3", "space_group": "P2_1/m", "property": "band gap", "method": {"name": "HSE06, without phonons or spin–orbit coupling, but for the values that name the coupling", "program": "dft", "known_error": "In our tests on 150 semiconductors to which it gave 1 to 4 eV, HSE06 missed the measured gap by 0.3 eV on average, and was up to about 1 eV too narrow in ionic ones."}, "notes": ["HSE06's band edges were sought on its k-mesh, at points where the ground state's bands lie at or near their edges, and where its own levels pointed to a narrower gap. So a place that symmetry doesn't fix is usually taken from those bands, and is only rough.", "Coordinates of k are in the reciprocal axes of the conventional cell."], "structure": {"cell": {"a": 9.073, "b": 4.038, "c": 11.424, "beta": 112.48}, "sites": [["Cs", "2e", 0.2323, 0.25, 0.2782], ["Y", "2e", 0.6322, 0.25, 0.1563], ["Ge", "2e", 0.1257, 0.25, 0.5578], ["Se", "2e", 0.1226, 0.25, 0.7708], ["Se", "2e", 0.6032, 0.25, 0.9014], ["Se", "2e", 0.6772, 0.25, 0.4207]], "relaxed_in": "r²SCAN+rVV10", "starting_structure": "a calculated one from the Alexandria database"}, "values": {"band_gap_eV": 1.52, "gap_type": "indirect", "valence_top_at": "near k = (0.03, 0.1, −0.04)", "conduction_bottom_at": "Γ", "least_direct_gap_eV": 1.61, "least_direct_gap_at": "Γ", "band_gap_with_spin_orbit_eV": 1.51}, "ground_state": {"method": "r²SCAN+rVV10", "program": "dft", "energy_above_hull_meV_per_atom": 24, "band_gap_eV": 1.19, "magnetic_order": "none"}, "notes_on_the_results": {"notes": ["At their nearest, the two edges' k-points lie 0.15 Å⁻¹ apart.", "The gap with spin–orbit coupling is HSE06's, less the 0.01 eV that the coupling takes from the gap in r²SCAN on this structure."]}, "run_times": {"this_property": ["HSE06 single point with band energies (12 atoms, 48 k-points, bands at 3 k-points): 18 s on 32 vCPUs (AMD EPYC).", "r²SCAN single point, 2 runs (12 atoms): 17 s (30 k-points) and 50 s (120 k-points) on 4 vCPUs (Intel Xeon).", "r²SCAN single point with band energies (12 atoms, 30 k-points, bands at 67 k-points): 8 s on 16 vCPUs (AMD EPYC).", "r²SCAN single point with band energies, 2 runs (12 atoms, 30 k-points): 23 s (bands at 15 k-points) and 32 s (bands at 34 k-points) on 4 vCPUs (Intel Xeon).", "r²SCAN+SOC single point with band energies (12 atoms, 30 k-points, with a search for the band edges over many further k-points): 31 s on 16 vCPUs (Intel Xeon).", "Together these used 28 vCPU-minutes.", "Of these, the runs added for a study of the band edges with spin–orbit coupling (methods run: r²SCAN, r²SCAN+SOC) used 19 vCPU-minutes.", "A calculation may also rest on runs that weren't added for it."]}}